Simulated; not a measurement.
{"formula": "Sc3AsSe2", "space_group": "Immm", "property": "surface energy and work function", "of": {"face": "(0 1 1)", "terminations": ["Se, with Sc at 0.83 Å and Se at 1.67 Å beneath it as cut", "Sc, with As at 0.77 Å beneath it as cut"]}, "method": {"name": "r²SCAN on a slab", "program": "dft", "known_error": "In our r²SCAN tests, work functions were 0.2 eV too low on average and up to 0.7 (37 faces of 16 crystals), and five elements' mean surface energies within 21% of measurement; compounds' are untested."}, "notes": ["The surface stress is rough: in our test on one face of a metal, it went from 0.8 to 1.9 N/m with the mesh and the thickness.", "The cut breaks 16.1 Sc–Se (2.73 to 2.80 Å) and 4.0 Sc–As (2.72 Å) bonds per nm², for the two new faces together.", "The slab's two sides differ, so its energy and stress are their means, and any pair of numbers is in the order of the terminations.", "The slab is bare and stoichiometric. A learned potential (PET-OMat) chose its cut and starting positions, from which r²SCAN relaxed it, with its middle held. A reconstruction may have been missed, and no other thickness was tried."], "values": {"mean_surface_energy_J_per_m2": 1.01, "work_function_eV": [4.31, 3.04], "mean_tensile_surface_stress_averaged_over_directions_N_per_m": 1.2, "outer_atoms_move_out_from_slab_middle_A": [{"Se": -0.02}, {"Sc": -0.23}]}, "structure": {"cell": {"a": 3.866, "b": 5.447, "c": 11.658}, "sites": [["Sc", "2a", 0, 0, 0], ["Sc", "4i", 0, 0, 0.3431], ["As", "2d", 0.5, 0, 0.5], ["Se", "4j", 0.5, 0, 0.1691]], "relaxed_in": "r²SCAN", "starting_structure": "a calculated one from the Alexandria database", "slab": {"atoms": 18, "thickness_A": 14.8, "surface_cell": {"a": 3.87, "b": 6.72, "gamma": 73.3}}}, "ground_state": {"method": "r²SCAN", "program": "dft", "energy_above_hull_meV_per_atom": 6, "magnetic_order": "none"}, "notes_on_the_results": {"notes": ["Another cut of this face gives 1.05 J/m²."]}, "run_times": {"this_property": ["The learned potential PET-OMat, first guess at the structure, which DFT may not use (6 atoms): 11 s on 4 vCPUs (AMD EPYC).", "The learned potential PET-OMat, screening and relaxations of candidate slabs, 3 runs (at most 112 atoms): from 22 s (1 face) to 1.8 min (14 faces) on 16 vCPUs (AMD EPYC), summing to 2.7 min.", "r²SCAN relaxation in a fixed cell, 4 runs (cell with vacuum): from 20 s (18 atoms, 70 k-points, 4 steps) to 69 s (36 atoms, 30 k-points, 6 steps) on 16 vCPUs (AMD EPYC), summing to 3.0 min.", "r²SCAN single point, 8 runs: from 18 s (6 atoms, 14×14×14 k-mesh) to 87 s (36 atoms, 63 k-points, cell with vacuum) on 16 vCPUs (AMD EPYC), summing to 4.8 min.", "Together these used 2.8 vCPU-hours.", "These runs were for 4 cuts of its faces together."]}}